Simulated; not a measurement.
{"formula": "LiMnAsO4", "space_group": "Pnma", "property": "magnetic ordering temperature, exchange couplings and magnons", "method": {"name": "r²SCAN+U (U = 1.7 eV on Mn) fit to collinear orders' energies, with a classical Monte Carlo", "program": "The DFT code and UppASD 6.0.2", "known_error": "On oxides and fluorides with a U it was mostly too low, and came within a quarter of the measured ordering temperature for 7 of 9 in our first test but only 1 of 11 in a second, where it gave 0.1 to 2 times the measured one, and it was far too high for a ferromagnetic iodide."}, "notes": ["The couplings are from the energies of collinear orders, with the relaxed crystal held. 15 runs were made, in cells of up to 56 atoms. The k-meshes have 16 to 36 points.", "The magnons are from linear spin-wave theory without anisotropy.", "The Curie–Weiss temperature is much rougher than an ordering temperature, and can have the wrong sign where couplings compete.", "A coupling's neighbours are the number of such pairs that an atom of its first site has, on average.", "With the same couplings, quantum spins S would have mean-field and Curie–Weiss temperatures (S + 1)/S times as large as these classical ones.", "With a U the couplings and magnons may still be too strong. Classical spins order too low, which can hide that in the temperature.", "The remaining notes are on the crystal's structure and ground state.", "In our tests on oxides of divalent Mn or Ni, the gap in r²SCAN with a U was mostly too narrow, by up to 1.8 eV.", "r²SCAN+U can choose the wrong magnetic order, or give one to a crystal that really has none."], "values": {"neel_temperature_K": 34, "mean_field_temperature_K": 51, "curie_weiss_temperature_K": -61, "model_keeps_the_order": true, "magnon_bandwidth_meV": 5.7, "fastest_magnon_speed_km_per_s": 2.2, "mean_spins_with_what_they_induce_μB": {"Mn": 5.0}, "chief_couplings": [{"pair": "Mn–Mn", "distance_Å": 3.98, "neighbours": 4, "spins": "opposed", "J_meV": -2.96}, {"pair": "Mn–Mn", "distance_Å": 4.92, "neighbours": 2, "spins": "parallel", "J_meV": -0.05}, {"pair": "Mn–Mn", "distance_Å": 5.69, "neighbours": 2, "spins": "opposed", "J_meV": -1.22}, {"pair": "Mn–Mn", "distance_Å": 5.84, "neighbours": 2, "spins": "parallel", "J_meV": 0.05}, {"pair": "Mn–Mn", "distance_Å": 5.97, "neighbours": 2, "spins": "parallel", "J_meV": -0.04}, {"pair": "Mn–Mn", "distance_Å": 6.16, "neighbours": 2, "spins": "parallel", "J_meV": -0.62}, {"pair": "Mn–Mn", "distance_Å": 6.7, "neighbours": 2, "spins": "opposed", "J_meV": -0.08}]}, "structure": {"cell": {"a": 10.734, "b": 6.164, "c": 4.916}, "sites": [["Li", "4a", 0, 0, 0], ["Mn", "4c", 0.2229, 0.25, 0.484], ["As", "4c", 0.41, 0.25, 0.9249], ["O", "4c", 0.0538, 0.25, 0.7169], ["O", "4c", 0.407, 0.25, 0.2657], ["O", "8d", 0.1639, 0.5358, 0.2753]], "relaxed_in": "r²SCAN+U (U = 1.7 eV on Mn)", "starting_structure": "a calculated one from the Materials Project"}, "ground_state": {"method": "r²SCAN+U", "program": "dft", "energy_above_hull_meV_per_atom": 0, "magnetic_order": "antiferromagnetic"}, "notes_on_the_results": {"notes": ["They are fitted to E = −Σ J e·e over pairs of unit vectors, so a positive J favours parallel spins. There are 7 couplings, out to 6.7 Å, which take in those of longer bonds. The fit misses the energies by 0.01 meV per spin, where those energies span 14 meV per spin.", "All of one atom's couplings add up to: Mn +13.2 meV. In such a sum each counts as positive where it favours this order. In the model, parallel spins lie 14 meV per spin above this order, with the structure held.", "In the model this order is stable against every small turn, so no spiral, canting or other order lies lower."]}, "run_times": {"this_property": ["r²SCAN+U single point, 3 runs (28 atoms, 36 k-points, spin-polarised): 26 to 40 s each on 4 vCPUs (AMD EPYC), summing to 1.7 min.", "r²SCAN+U single point, 12 runs (spin-polarised): from 10 s (28 atoms, 36 k-points) to 18 s (56 atoms, 16 k-points) on 16 vCPUs (AMD EPYC), summing to 3.0 min.", "UppASD, classical Heisenberg Monte Carlo temperature scan with the model's ground state and spin waves (4 spins and 32 couplings per cell, supercells of some thousands of spins): 21 s on 16 vCPUs (AMD EPYC).", "Together these used 61 vCPU-minutes."]}}